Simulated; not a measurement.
{"formula": "CuCl", "space_group": "F-43m", "property": "Raman spectrum", "method": {"name": "harmonic modes at Γ, from force constants, Born charges and Raman tensors by perturbation theory in r²SCAN, with Placzek's formula for a powder's areas at 532 nm and 300 K, off resonance", "program": "The DFT code, with our own scripts for the modes, their symmetries and their areas", "known_error": "In our tests on 40 insulators, half of 110 measured Raman lines were met within 1.4%, and nine in ten within 7%; the line of largest area was the one that is measured strongest in 8 of 10 crystals (whose spectra we took from memory), and no efficiency was set against a measured one."}, "notes": ["Copper's filled 3d levels lie too high in r²SCAN, which often makes the gap far too narrow, so the electrons' response may be several times too large.", "Stability away from Γ wasn't calculated.", "The remaining notes are on the crystal's structure and ground state.", "Another structure of this formula, one from Alexandria in space group I4/m, lies 24 meV per atom below the crystal.", "A real form can lie above another if it is made at high pressure or temperature. DFT can also misrank two forms, as r²SCAN puts rutile above anatase, and hcp Co above bcc.", "r²SCAN binds monovalent Cu in halides too weakly against divalent Cu and the metal, by 0.3 to 0.5 eV for each Cu atom in our tests against measurement. So it makes the real CuCl, CuBr and CuI unstable, and halides with less Cu too stable.", "r²SCAN puts Cu's and Ag's filled d levels too high, so such a compound's gap is typically 1 to 2 eV too narrow, and can close."], "caution": "Some of these results are doubtful; see the notes after them.", "values": {"lines_allowed_by_symmetry": 1, "strongest_line_cm-1": 156, "strongest_line_percent_of_area": 100, "strongest_line_efficiency_1e-9_per_cm_per_sr": 830, "total_efficiency_1e-9_per_cm_per_sr": 830, "lines": [{"frequency_cm-1": 156, "symmetry": "T2", "area_percent_of_strongest": 100, "kinetic_energy_and_motion": "Cl 64%, Cu 36%"}], "optical_modes_by_where_symmetry_allows_them": {"Raman and infrared": "T2"}, "mean_electronic_permittivity": 4.5}, "measured": ["The measured highest zone-centre phonon that isn't an LO mode is 166 cm⁻¹, a mode with strong anharmonic coupling to pairs of phonons, at 4.2 K, by inelastic neutron scattering (quoted by Serrano et al., Physical Review B, 2002).", "A measured frequency includes anharmonicity, which a harmonic one leaves out, and a mode that the measurement doesn't see can lie higher.", "Measured: electronic permittivity 3.7.", "Measured: electronic permittivity 3.57 (zincblende).", "Measured: electronic permittivity 3.57 (square of refractive index)."], "structure": {"cell": {"a": 5.357}, "sites": [["Cu", "4a", 0, 0, 0], ["Cl", "4c", 0.25, 0.25, 0.25]], "relaxed_in": "r²SCAN", "starting_structure": "a measured one from the Crystallography Open Database"}, "ground_state": {"method": "r²SCAN", "program": "dft", "energy_above_hull_meV_per_atom": 53, "magnetic_order": "none"}, "notes_on_the_results": {"notes": ["With a least direct gap of only 0.97 eV in r²SCAN, the Raman strengths are rough, and in our test a gap of 1.2 eV gave ZnO the wrong strongest line. They grow fast as a gap narrows, so any error in the gap shows in them, and a laser of 2.33 eV that is near the real gap, or above it, gives other strengths, by resonance.", "Polar modes are given at their transverse frequencies, with only the Raman area that is scattered within about 15 cm⁻¹ of those. Their longitudinal and oblique waves scatter at other frequencies, up to 194 cm⁻¹, and are left out of the lines, the total and the shares."]}, "run_times": {"this_property": ["r²SCAN DFPT Γ-point phonons, permittivity and Born charges with their ground state (2 atoms, 8×8×8 k-mesh, further k-points of its own for the field's response): 7 s on 4 vCPUs (Intel Xeon).", "r²SCAN DFPT Raman tensors and χ⁽²⁾ with their ground state (2 atoms, 6×6×6 k-mesh, 11×11×11 k-mesh for the density and further k-points of its own for the field's response): 33 s on 16 vCPUs (Intel Xeon).", "Together these used 9.3 vCPU-minutes."]}}